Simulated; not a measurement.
{"material": "amorphous Mg₀.₇Si₀.₃O₁.₃ on 4H-SiC", "family": "amorphous insulators on GaN and silicon carbide", "design": {"channel": "4H-SiC", "host": "Mg", "guest": "Si", "share": 0.3, "nitrogen": 0}, "what": "one periodic stack of amorphous Mg₀.₇Si₀.₃O₁.₃ and 4H-SiC(0001), with two interfaces", "formula": "Mg35C120H24O77Si135", "method": "Quenched from the melt with the learned potential PET-MAD, and partly relaxed in r²SCAN with the channel's inner planes held. The barriers use this stack's line-up, HSE06 edges for the channel, and dielectric-dependent PBE0 edges for the vibrating glass. The channel is two mirrored halves, whose backs are capped with hydrogen and face each other across a gap.", "check_against_measurements": {"summary": "Barriers for holes were compared with 18 photoemission values from three groups, mostly of simple oxides on GaN. A change of insulator within one group's values was 0.63 eV off, against 1.03 eV for predicting no change, but among the metal oxides alone it was hardly better than predicting no change. Barriers for electrons failed the same check (1.6 eV off, no better than no change), and oxynitrides, the interface's own dipole and the other properties are unchecked.", "properties": {"barrier for holes": {"bar": "missed, with an error in a change of 0.63 eV, where 0.5 was allowed and predicting no change gives 1.03", "least_change_taken_as_resolved": "0.65 eV"}}, "failed": {"barrier for electrons": "an error in a change of 1.63 eV, against a bar of 0.50 and 1.60 for predicting no change"}}, "known_limit": "Against 12 measured cases on GaN and SiC, ten of this method's conduction edges were within about 0.8 eV, as often high as low. MgO's was about 3 eV too low, and that of an oxide of Al and Ti 1.5 eV too high. So a change in the barrier for electrons between insulators was no better than predicting none.", "caveats": ["By our own rule, a cell is partly crystallised if its cations' strongest Bragg peak is over half a perfect crystal's. Glassy ones have 0.15 to 0.4 of it, and some lie between.", "The hybrid's gaps of these glasses can miss those of real films by about 2 eV either way. Silica's is 9.9 eV against a measured 8.9 (Afanas'ev and Stesmans, 2000), and MgO's barriers on GaN are 2.3 eV for holes and 0.1 for electrons, against a measured 1.2 and 2.8 (Supardan and colleagues, 2019)."], "why_null": "On GaN, this method put the conduction edge about 3 eV too low for MgO, and 1.5 eV too high for an oxide of Al and Ti, so it gives no barrier for electrons for insulators like those.", "quench_ps": 13.8, "partly_crystallised": false, "strongest_bragg_peak_of_the_cations": 0.227, "barriers_ev": {"electrons": null, "holes": 2.709}, "r2scan_gap_at_one_k_point_ev": 3.121, "largest_force_left_ev_angstrom": 0.063, "structure_from_learned_potential": {"lattice_angstrom": [[9.228, 5.328, 0.0], [-9.228, 5.328, 0.0], [0.0, 0.0, 45.117]], "sites_fractional": [["Si", 0.0007, 0.5009, 0.6065], ["Si", 0.1648, 0.8322, 0.6066], ["Si", 0.0035, 0.9989, 0.6071], ["Si", 0.1674, 0.3357, 0.6054], ["Si", 0.3319, 0.6692, 0.6066], ["Si", 0.3257, 0.162, 0.6076], ["Si", 0.498, 0.5006, 0.6065], ["Si", 0.6693, 0.8399, 0.6093], ["Si", 0.5051, 0.0018, 0.6074], ["Si", 0.6631, 0.3293, 0.6092], ["Si", 0.8312, 0.6679, 0.6086], ["Si", 0.8411, 0.1731, 0.6062], ["C", 0.1657, 0.6679, 0.5925], ["C", 0.3356, 0.9997, 0.5942], ["C", 0.1654, 0.1661, 0.5927], ["C", 0.3342, 0.5031, 0.5927], ["C", 0.5029, 0.8355, 0.5941], ["C", 0.4967, 0.3303, 0.5947], ["C", 0.6664, 0.6709, 0.5948], ["C", 0.8363, 0.0011, 0.5944], ["C", 0.6689, 0.1673, 0.5937], ["C", 0.8297, 0.499, 0.5948], ["C", 0.9989, 0.8322, 0.5932], ["C", 0.0025, 0.3374, 0.5916], ["Si", 0.1662, 0.6667, 0.5512], ["Si", 0.3341, 1.0, 0.5517], ["Si", 0.1664, 0.1663, 0.5512], ["Si", 0.3334, 0.5006, 0.5512], ["Si", 0.501, 0.8338, 0.5517], ["Si", 0.4993, 0.3324, 0.5521], ["Si", 0.6668, 0.6681, 0.5521], ["Si", 0.8337, 0.9997, 0.5518], ["Si", 0.6669, 0.1669, 0.5517], ["Si", 0.8323, 0.4997, 0.5522], ["Si", 0.9996, 0.8328, 0.5515], ["Si", 0.0003, 0.3342, 0.5508], ["C", 0.1667, 0.5, 0.5378], ["C", 0.3333, 0.8333, 0.5378], ["C", 0.1667, 1.0, 0.5378], ["C", 0.3333, 0.3333, 0.5378], ["C", 0.5, 0.6667, 0.5378], ["C", 0.5, 0.1667, 0.5378], ["C", 0.6667, 0.5, 0.5378], ["C", 0.8333, 0.8333, 0.5378], ["C", 0.6667, 1.0, 0.5378], ["C", 0.8333, 0.3333, 0.5378], ["C", 0.0, 0.6667, 0.5378], ["C", 0.0, 0.1667, 0.5378], ["Si", 0.1667, 0.5, 0.4958], ["Si", 0.3333, 0.8333, 0.4958], ["Si", 0.1667, 1.0, 0.4958], ["Si", 0.3333, 0.3333, 0.4958], ["Si", 0.5, 0.6667, 0.4958], ["Si", 0.5, 0.1667, 0.4958], ["Si", 0.6667, 0.5, 0.4958], ["Si", 0.8333, 0.8333, 0.4958], ["Si", 0.6667, 1.0, 0.4958], ["Si", 0.8333, 0.3333, 0.4958], ["Si", 0.0, 0.6667, 0.4958], ["Si", 0.0, 0.1667, 0.4958], ["C", 0.1667, 0.6667, 0.4818], ["C", 0.3333, 0.0, 0.4818], ["C", 0.1667, 0.1667, 0.4818], ["C", 0.3333, 0.5, 0.4818], ["C", 0.5, 0.8333, 0.4818], ["C", 0.5, 0.3333, 0.4818], ["C", 0.6667, 0.6667, 0.4818], ["C", 0.8333, 0.0, 0.4818], ["C", 0.6667, 0.1667, 0.4818], ["C", 0.8333, 0.5, 0.4818], ["C", 0.0, 0.8333, 0.4818], ["C", 0.0, 0.3333, 0.4818], ["Si", 0.1667, 0.6667, 0.44], ["Si", 0.3333, 0.0, 0.44], ["Si", 0.1667, 0.1667, 0.44], ["Si", 0.3333, 0.5, 0.44], ["Si", 0.5, 0.8333, 0.44], ["Si", 0.5, 0.3333, 0.44], ["Si", 0.6667, 0.6667, 0.44], ["Si", 0.8333, 0.0, 0.44], ["Si", 0.6667, 0.1667, 0.44], ["Si", 0.8333, 0.5, 0.44], ["Si", 0.0, 0.8333, 0.44], ["Si", 0.0, 0.3333, 0.44], ["C", 1.0, 0.5, 0.4262], ["C", 0.1667, 0.8333, 0.4262], ["C", 0.0, 0.0, 0.4262], ["C", 0.1667, 0.3333, 0.4262], ["C", 0.3333, 0.6667, 0.4262], ["C", 0.3333, 0.1667, 0.4262], ["C", 0.5, 0.5, 0.4262], ["C", 0.6667, 0.8333, 0.4262], ["C", 0.5, 1.0, 0.4262], ["C", 0.6667, 0.3333, 0.4262], ["C", 0.8333, 0.6667, 0.4262], ["C", 0.8333, 0.1667, 0.4262], ["Si", 1.0, 0.5, 0.3842], ["Si", 0.1667, 0.8333, 0.3842], ["Si", 0.0, 0.0, 0.3842], ["Si", 0.1667, 0.3333, 0.3842], ["Si", 0.3333, 0.6667, 0.3842], ["Si", 0.3333, 0.1667, 0.3842], ["Si", 0.5, 0.5, 0.3842], ["Si", 0.6667, 0.8333, 0.3842], ["Si", 0.5, 1.0, 0.3842], ["Si", 0.6667, 0.3333, 0.3842], ["Si", 0.8333, 0.6667, 0.3842], ["Si", 0.8333, 0.1667, 0.3842], ["C", 0.1667, 0.6667, 0.3702], ["C", 0.3333, 0.0, 0.3702], ["C", 0.1667, 0.1667, 0.3702], ["C", 0.3333, 0.5, 0.3702], ["C", 0.5, 0.8333, 0.3702], ["C", 0.5, 0.3333, 0.3702], ["C", 0.6667, 0.6667, 0.3702], ["C", 0.8333, 0.0, 0.3702], ["C", 0.6667, 0.1667, 0.3702], ["C", 0.8333, 0.5, 0.3702], ["C", 0.0, 0.8333, 0.3702], ["C", 0.0, 0.3333, 0.3702], ["H", 0.1667, 0.6667, 0.3465], ["H", 0.3333, 0.0, 0.3465], ["H", 0.1667, 0.1667, 0.3465], ["H", 0.3333, 0.5, 0.3465], ["H", 0.5, 0.8333, 0.3465], ["H", 0.5, 0.3333, 0.3465], ["H", 0.6667, 0.6667, 0.3465], ["H", 0.8333, 0.0, 0.3465], ["H", 0.6667, 0.1667, 0.3465], ["H", 0.8333, 0.5, 0.3465], ["H", 0.0, 0.8333, 0.3465], ["H", 0.0, 0.3333, 0.3465], ["Si", 0.0018, 0.5097, 0.999], ["Si", 0.1698, 0.8381, 0.0013], ["Si", 0.9974, 0.0041, 0.9993], ["Si", 0.1614, 0.3343, 0.9997], ["Si", 0.3327, 0.6687, 0.9992], ["Si", 0.3333, 0.1666, 0.0007], ["Si", 0.4965, 0.5041, 0.9986], ["Si", 0.6694, 0.839, 0.9997], ["Si", 0.4994, 0.0075, 0.0002], ["Si", 0.6697, 0.3415, 0.9999], ["Si", 0.8326, 0.6706, 0.0022], ["Si", 0.8331, 0.1731, 0.0007], ["C", 0.1682, 0.6716, 0.014], ["C", 0.3341, 0.0022, 0.0154], ["C", 0.1653, 0.1682, 0.0131], ["C", 0.3311, 0.5013, 0.0136], ["C", 0.5014, 0.8386, 0.0122], ["C", 0.4998, 0.338, 0.0127], ["C", 0.6634, 0.6698, 0.0139], ["C", 0.8331, 0.0043, 0.0141], ["C", 0.6654, 0.1716, 0.0138], ["C", 0.8348, 0.5046, 0.0146], ["C", 0.0022, 0.8391, 0.0136], ["C", 0.9987, 0.3397, 0.0139], ["Si", 0.1668, 0.6671, 0.0558], ["Si", 0.3336, 0.0, 0.0565], ["Si", 0.1661, 0.1668, 0.0555], ["Si", 0.3329, 0.5, 0.0555], ["Si", 0.5003, 0.8342, 0.0553], ["Si", 0.5, 0.3345, 0.0554], ["Si", 0.6654, 0.667, 0.0558], ["Si", 0.8334, 0.0006, 0.0559], ["Si", 0.6663, 0.1676, 0.0558], ["Si", 0.8337, 0.5002, 0.056], ["Si", 0.0008, 0.8348, 0.0559], ["Si", 0.9999, 0.3349, 0.0556], ["C", 0.1667, 0.5, 0.0696], ["C", 0.3333, 0.8333, 0.0696], ["C", 0.1667, 1.0, 0.0696], ["C", 0.3333, 0.3333, 0.0696], ["C", 0.5, 0.6667, 0.0696], ["C", 0.5, 0.1667, 0.0696], ["C", 0.6667, 0.5, 0.0696], ["C", 0.8333, 0.8333, 0.0696], ["C", 0.6667, 1.0, 0.0696], ["C", 0.8333, 0.3333, 0.0696], ["C", 0.0, 0.6667, 0.0696], ["C", 0.0, 0.1667, 0.0696], ["Si", 0.1667, 0.5, 0.1116], ["Si", 0.3333, 0.8333, 0.1116], ["Si", 0.1667, 1.0, 0.1116], ["Si", 0.3333, 0.3333, 0.1116], ["Si", 0.5, 0.6667, 0.1116], ["Si", 0.5, 0.1667, 0.1116], ["Si", 0.6667, 0.5, 0.1116], ["Si", 0.8333, 0.8333, 0.1116], ["Si", 0.6667, 1.0, 0.1116], ["Si", 0.8333, 0.3333, 0.1116], ["Si", 0.0, 0.6667, 0.1116], ["Si", 0.0, 0.1667, 0.1116], ["C", 0.1667, 0.6667, 0.1256], ["C", 0.3333, 0.0, 0.1256], ["C", 0.1667, 0.1667, 0.1256], ["C", 0.3333, 0.5, 0.1256], ["C", 0.5, 0.8333, 0.1256], ["C", 0.5, 0.3333, 0.1256], ["C", 0.6667, 0.6667, 0.1256], ["C", 0.8333, 0.0, 0.1256], ["C", 0.6667, 0.1667, 0.1256], ["C", 0.8333, 0.5, 0.1256], ["C", 0.0, 0.8333, 0.1256], ["C", 0.0, 0.3333, 0.1256], ["Si", 0.1667, 0.6667, 0.1674], ["Si", 0.3333, 0.0, 0.1674], ["Si", 0.1667, 0.1667, 0.1674], ["Si", 0.3333, 0.5, 0.1674], ["Si", 0.5, 0.8333, 0.1674], ["Si", 0.5, 0.3333, 0.1674], ["Si", 0.6667, 0.6667, 0.1674], ["Si", 0.8333, 0.0, 0.1674], ["Si", 0.6667, 0.1667, 0.1674], ["Si", 0.8333, 0.5, 0.1674], ["Si", 0.0, 0.8333, 0.1674], ["Si", 0.0, 0.3333, 0.1674], ["C", 1.0, 0.5, 0.1813], ["C", 0.1667, 0.8333, 0.1813], ["C", 0.0, 0.0, 0.1813], ["C", 0.1667, 0.3333, 0.1813], ["C", 0.3333, 0.6667, 0.1813], ["C", 0.3333, 0.1667, 0.1813], ["C", 0.5, 0.5, 0.1813], ["C", 0.6667, 0.8333, 0.1813], ["C", 0.5, 1.0, 0.1813], ["C", 0.6667, 0.3333, 0.1813], ["C", 0.8333, 0.6667, 0.1813], ["C", 0.8333, 0.1667, 0.1813], ["Si", 1.0, 0.5, 0.2232], ["Si", 0.1667, 0.8333, 0.2232], ["Si", 0.0, 0.0, 0.2232], ["Si", 0.1667, 0.3333, 0.2232], ["Si", 0.3333, 0.6667, 0.2232], ["Si", 0.3333, 0.1667, 0.2232], ["Si", 0.5, 0.5, 0.2232], ["Si", 0.6667, 0.8333, 0.2232], ["Si", 0.5, 1.0, 0.2232], ["Si", 0.6667, 0.3333, 0.2232], ["Si", 0.8333, 0.6667, 0.2232], ["Si", 0.8333, 0.1667, 0.2232], ["C", 0.1667, 0.6667, 0.2372], ["C", 0.3333, 0.0, 0.2372], ["C", 0.1667, 0.1667, 0.2372], ["C", 0.3333, 0.5, 0.2372], ["C", 0.5, 0.8333, 0.2372], ["C", 0.5, 0.3333, 0.2372], ["C", 0.6667, 0.6667, 0.2372], ["C", 0.8333, 0.0, 0.2372], ["C", 0.6667, 0.1667, 0.2372], ["C", 0.8333, 0.5, 0.2372], ["C", 0.0, 0.8333, 0.2372], ["C", 0.0, 0.3333, 0.2372], ["H", 0.1667, 0.6667, 0.2609], ["H", 0.3333, 0.0, 0.2609], ["H", 0.1667, 0.1667, 0.2609], ["H", 0.3333, 0.5, 0.2609], ["H", 0.5, 0.8333, 0.2609], ["H", 0.5, 0.3333, 0.2609], ["H", 0.6667, 0.6667, 0.2609], ["H", 0.8333, 0.0, 0.2609], ["H", 0.6667, 0.1667, 0.2609], ["H", 0.8333, 0.5, 0.2609], ["H", 0.0, 0.8333, 0.2609], ["H", 0.0, 0.3333, 0.2609], ["Mg", 0.1875, 0.85, 0.7191], ["O", 0.1843, 0.4153, 0.8443], ["O", 0.6085, 0.6244, 0.6947], ["Mg", 0.6705, 0.6355, 0.9403], ["O", 0.4884, 0.8379, 0.6914], ["O", 0.9109, 0.5165, 0.8001], ["O", 0.3027, 0.0889, 0.8003], ["O", 0.5142, 0.9952, 0.6456], ["O", 0.0123, 0.5249, 0.7453], ["Si", 0.4754, 0.4848, 0.6772], ["O", 0.6868, 0.8475, 0.962], ["O", 0.567, 0.7606, 0.7527], ["Mg", 0.8731, 0.945, 0.8798], ["Mg", 0.3196, 0.8278, 0.6674], ["Mg", 0.0184, 0.1786, 0.663], ["Mg", 0.8184, 0.1056, 0.7271], ["O", 0.796, 0.3103, 0.9166], ["O", 0.833, 0.6787, 0.6446], ["O", 0.9777, 0.5376, 0.8563], ["Mg", 0.5266, 0.3274, 0.8199], ["Mg", 0.4267, 0.5699, 0.779], ["Si", 0.0363, 0.2655, 0.8358], ["Si", 0.0223, 0.5122, 0.7101], ["O", 0.8316, 0.8163, 0.9183], ["O", 0.721, 0.8627, 0.8479], ["O", 0.6846, 0.3541, 0.964], ["Si", 0.6135, 0.9528, 0.6695], ["O", 0.5353, 0.3142, 0.9158], ["O", 0.159, 0.8342, 0.6431], ["O", 0.4923, 0.5152, 0.9619], ["O", 0.8469, 0.6675, 0.8383], ["O", 0.0164, 0.17, 0.7447], ["O", 0.0241, 0.8581, 0.6901], ["Mg", 0.306, 0.4872, 0.9436], ["O", 0.6701, 0.3326, 0.8542], ["O", 0.1661, 0.3376, 0.641], ["O", 0.6791, 0.8676, 0.6477], ["Si", 0.1661, 0.9192, 0.891], ["O", 0.5302, 0.5324, 0.8131], ["Mg", 0.8283, 0.3269, 0.6661], ["O", 0.0059, 0.5027, 0.6429], ["O", 0.9759, 0.9982, 0.9625], ["O", 0.0183, 0.0022, 0.6442], ["O", 0.2548, 0.0337, 0.9178], ["O", 0.4775, 0.8392, 0.867], ["O", 0.3926, 0.4634, 0.7426], ["O", 0.7407, 0.6446, 0.7526], ["Mg", 0.4778, 0.2182, 0.8793], ["O", 0.437, 0.1485, 0.7487], ["Mg", 0.0624, 0.4695, 0.7831], ["Mg", 0.5364, 0.9161, 0.7691], ["Mg", 0.7965, 0.7805, 0.6782], ["O", 0.0709, 0.97, 0.8723], ["Si", 0.3019, 0.0229, 0.7687], ["O", 0.3335, 0.4935, 0.6881], ["O", 0.163, 0.4939, 0.9152], ["O", 0.0851, 0.7562, 0.9038], ["Mg", 0.9625, 0.0996, 0.786], ["O", 0.943, 0.2492, 0.8654], ["O", 0.8304, 0.1751, 0.9648], ["O", 0.3288, 0.6616, 0.9635], ["Si", 0.604, 0.9154, 0.8402], ["Mg", 0.7484, 0.2096, 0.8762], ["O", 0.5119, 0.8473, 0.81], ["O", 0.4763, 0.3477, 0.6917], ["Mg", 0.7234, 0.7272, 0.8181], ["O", 0.6714, 0.1101, 0.7534], ["Si", 0.7378, 0.7955, 0.7523], ["Mg", 0.3714, 0.443, 0.8413], ["Si", 0.1585, 0.0087, 0.6697], ["Mg", 0.2941, 0.7665, 0.8042], ["Mg", 0.2101, 0.3282, 0.7198], ["O", 0.332, 0.1378, 0.9654], ["O", 0.3115, 0.9601, 0.8694], ["O", 0.2619, 0.5839, 0.7897], ["O", 0.3381, 0.8885, 0.767], ["O", 0.3236, 0.6774, 0.6422], ["O", 0.1882, 0.8492, 0.9635], ["Si", 0.6941, 0.378, 0.9282], ["Mg", 0.1926, 0.6751, 0.9355], ["O", 0.298, 0.9951, 0.6872], ["O", 0.8606, 0.1875, 0.6417], ["O", 0.9552, 0.281, 0.8054], ["O", 0.373, 0.2672, 0.8503], ["O", 0.8821, 0.498, 0.6933], ["Si", 0.6077, 0.222, 0.7581], ["Mg", 0.9872, 0.3493, 0.9417], ["O", 0.6252, 0.2663, 0.7927], ["O", 0.8282, 0.6757, 0.9669], ["O", 0.6813, 0.0885, 0.8393], ["O", 0.1381, 0.1347, 0.691], ["Mg", 0.7764, 0.2909, 0.8194], ["O", 0.6884, 0.3699, 0.7396], ["Mg", 0.4588, 0.6626, 0.7152], ["O", 0.7292, 0.0924, 0.6885], ["Mg", 0.1867, 0.5026, 0.6635], ["O", 0.1529, 0.9602, 0.7493], ["O", 0.0106, 0.5279, 0.9627], ["O", 0.8131, 0.8978, 0.7227], ["Mg", 0.7976, 0.5258, 0.8721], ["O", 0.4976, 0.501, 0.6422], ["O", 0.0572, 0.1321, 0.8252], ["Mg", 0.0875, 0.4643, 0.8762], ["Mg", 0.0316, 0.0071, 0.7251], ["Si", 0.327, 0.9993, 0.947], ["O", 0.1286, 0.7695, 0.82], ["Si", 0.8345, 0.9403, 0.9407], ["Mg", 0.4696, 0.1883, 0.6706], ["O", 0.775, 0.5462, 0.9156], ["O", 0.3, 0.1362, 0.644], ["O", 0.6524, 0.3053, 0.6453], ["O", 0.4883, 0.022, 0.9626], ["Mg", 0.675, 0.0992, 0.9351], ["Mg", 0.5713, 0.461, 0.7293], ["Mg", 0.8419, 0.5357, 0.7604], ["Si", 0.4281, 0.9281, 0.8883], ["Mg", 0.2019, 0.0767, 0.8365], ["O", 0.0443, 0.3779, 0.6979], ["Mg", 0.989, 0.6668, 0.6656], ["Mg", 0.9467, 0.7189, 0.9335], ["O", 0.1599, 0.6706, 0.6972], ["Si", 0.976, 0.6342, 0.828], ["O", 0.8131, 0.0377, 0.9157], ["O", 0.3571, 0.8635, 0.9202], ["O", 0.564, 0.0843, 0.8962], ["O", 0.1476, 0.331, 0.9639], ["O", 0.8119, 0.8855, 0.7829]]}, "structure_after_r2scan": {"lattice_angstrom": [[9.228, 5.328, 0.0], [-9.228, 5.328, 0.0], [0.0, 0.0, 45.117]], "sites_fractional": [["Si", 0.003, 0.5006, 0.606], ["Si", 0.1675, 0.832, 0.6063], ["Si", 0.004, 0.9973, 0.6076], ["Si", 0.1662, 0.3309, 0.6064], ["Si", 0.3329, 0.6656, 0.6066], ["Si", 0.3275, 0.1601, 0.6073], ["Si", 0.4988, 0.4974, 0.6061], ["Si", 0.6693, 0.833, 0.6078], ["Si", 0.5095, 0.999, 0.6076], ["Si", 0.6639, 0.3277, 0.6089], ["Si", 0.8333, 0.6658, 0.6085], ["Si", 0.8397, 0.1719, 0.6065], ["C", 0.1679, 0.6674, 0.5923], ["C", 0.339, 0.9985, 0.5943], ["C", 0.1661, 0.1638, 0.5928], ["C", 0.3337, 0.4991, 0.5931], ["C", 0.5032, 0.8321, 0.5937], ["C", 0.4977, 0.3285, 0.5944], ["C", 0.6674, 0.6663, 0.5941], ["C", 0.8365, 0.9997, 0.5946], ["C", 0.669, 0.1657, 0.5934], ["C", 0.8311, 0.4972, 0.5945], ["C", 0.0005, 0.8314, 0.5932], ["C", 0.0032, 0.3353, 0.5918], ["Si", 0.1666, 0.6667, 0.5511], ["Si", 0.335, 0.9998, 0.5518], ["Si", 0.1664, 0.166, 0.5514], ["Si", 0.333, 0.4998, 0.5515], ["Si", 0.5007, 0.8333, 0.5516], ["Si", 0.4994, 0.3319, 0.552], ["Si", 0.6671, 0.6671, 0.5519], ["Si", 0.8342, 0.9999, 0.552], ["Si", 0.6668, 0.1666, 0.5516], ["Si", 0.8324, 0.4992, 0.5522], ["Si", 0.9998, 0.8328, 0.5516], ["Si", 0.0005, 0.3338, 0.551], ["C", 0.1667, 0.5, 0.5378], ["C", 0.3333, 0.8333, 0.5378], ["C", 0.1667, 1.0, 0.5378], ["C", 0.3333, 0.3333, 0.5378], ["C", 0.5, 0.6667, 0.5378], ["C", 0.5, 0.1667, 0.5378], ["C", 0.6667, 0.5, 0.5378], ["C", 0.8333, 0.8333, 0.5378], ["C", 0.6667, 1.0, 0.5378], ["C", 0.8333, 0.3333, 0.5378], ["C", 0.0, 0.6667, 0.5378], ["C", 0.0, 0.1667, 0.5378], ["Si", 0.1667, 0.5, 0.4958], ["Si", 0.3333, 0.8333, 0.4958], ["Si", 0.1667, 1.0, 0.4958], ["Si", 0.3333, 0.3333, 0.4958], ["Si", 0.5, 0.6667, 0.4958], ["Si", 0.5, 0.1667, 0.4958], ["Si", 0.6667, 0.5, 0.4958], ["Si", 0.8333, 0.8333, 0.4958], ["Si", 0.6667, 1.0, 0.4958], ["Si", 0.8333, 0.3333, 0.4958], ["Si", 0.0, 0.6667, 0.4958], ["Si", 0.0, 0.1667, 0.4958], ["C", 0.1667, 0.6667, 0.4818], ["C", 0.3333, 0.0, 0.4818], ["C", 0.1667, 0.1667, 0.4818], ["C", 0.3333, 0.5, 0.4818], ["C", 0.5, 0.8333, 0.4818], ["C", 0.5, 0.3333, 0.4818], ["C", 0.6667, 0.6667, 0.4818], ["C", 0.8333, 0.0, 0.4818], ["C", 0.6667, 0.1667, 0.4818], ["C", 0.8333, 0.5, 0.4818], ["C", 0.0, 0.8333, 0.4818], ["C", 0.0, 0.3333, 0.4818], ["Si", 0.1667, 0.6667, 0.44], ["Si", 0.3333, 0.0, 0.44], ["Si", 0.1667, 0.1667, 0.44], ["Si", 0.3333, 0.5, 0.44], ["Si", 0.5, 0.8333, 0.44], ["Si", 0.5, 0.3333, 0.44], ["Si", 0.6667, 0.6667, 0.44], ["Si", 0.8333, 0.0, 0.44], ["Si", 0.6667, 0.1667, 0.44], ["Si", 0.8333, 0.5, 0.44], ["Si", 0.0, 0.8333, 0.44], ["Si", 0.0, 0.3333, 0.44], ["C", 1.0, 0.5, 0.4262], ["C", 0.1667, 0.8333, 0.4262], ["C", 0.0, 0.0, 0.4262], ["C", 0.1667, 0.3333, 0.4262], ["C", 0.3333, 0.6667, 0.4262], ["C", 0.3333, 0.1667, 0.4262], ["C", 0.5, 0.5, 0.4262], ["C", 0.6667, 0.8333, 0.4262], ["C", 0.5, 1.0, 0.4262], ["C", 0.6667, 0.3333, 0.4262], ["C", 0.8333, 0.6667, 0.4262], ["C", 0.8333, 0.1667, 0.4262], ["Si", 1.0, 0.5, 0.3842], ["Si", 0.1667, 0.8333, 0.3842], ["Si", 0.0, 0.0, 0.3842], ["Si", 0.1667, 0.3333, 0.3842], ["Si", 0.3333, 0.6667, 0.3842], ["Si", 0.3333, 0.1667, 0.3842], ["Si", 0.5, 0.5, 0.3842], ["Si", 0.6667, 0.8333, 0.3842], ["Si", 0.5, 1.0, 0.3842], ["Si", 0.6667, 0.3333, 0.3842], ["Si", 0.8333, 0.6667, 0.3842], ["Si", 0.8333, 0.1667, 0.3842], ["C", 0.1667, 0.6667, 0.3702], ["C", 0.3333, 0.0, 0.3702], ["C", 0.1667, 0.1667, 0.3702], ["C", 0.3333, 0.5, 0.3702], ["C", 0.5, 0.8333, 0.3702], ["C", 0.5, 0.3333, 0.3702], ["C", 0.6667, 0.6667, 0.3702], ["C", 0.8333, 0.0, 0.3702], ["C", 0.6667, 0.1667, 0.3702], ["C", 0.8333, 0.5, 0.3702], ["C", 0.0, 0.8333, 0.3702], ["C", 0.0, 0.3333, 0.3702], ["H", 0.1667, 0.6667, 0.3465], ["H", 0.3333, 0.0, 0.3465], ["H", 0.1667, 0.1667, 0.3465], ["H", 0.3333, 0.5, 0.3465], ["H", 0.5, 0.8333, 0.3465], ["H", 0.5, 0.3333, 0.3465], ["H", 0.6667, 0.6667, 0.3465], ["H", 0.8333, 0.0, 0.3465], ["H", 0.6667, 0.1667, 0.3465], ["H", 0.8333, 0.5, 0.3465], ["H", 0.0, 0.8333, 0.3465], ["H", 0.0, 0.3333, 0.3465], ["Si", 0.9997, 0.5063, 0.9987], ["Si", 0.1679, 0.8354, 0.002], ["Si", 0.996, 0.9997, 0.9997], ["Si", 0.1597, 0.3302, 0.0005], ["Si", 0.3297, 0.6627, 0.9997], ["Si", 0.3307, 0.168, 0.002], ["Si", 0.4969, 0.5016, 0.9987], ["Si", 0.6691, 0.8362, 0.9995], ["Si", 0.4967, 0.0031, 0.0003], ["Si", 0.6685, 0.3371, 0.9999], ["Si", 0.8305, 0.6664, 0.0022], ["Si", 0.8306, 0.1677, 0.0005], ["C", 0.1663, 0.6684, 0.0141], ["C", 0.333, 0.0018, 0.0154], ["C", 0.1627, 0.165, 0.0141], ["C", 0.3307, 0.4975, 0.0141], ["C", 0.4997, 0.8351, 0.0119], ["C", 0.5, 0.336, 0.013], ["C", 0.663, 0.6679, 0.0139], ["C", 0.8322, 0.0012, 0.0143], ["C", 0.6634, 0.1675, 0.0137], ["C", 0.8331, 0.5009, 0.0146], ["C", 0.0, 0.8352, 0.014], ["C", 0.9964, 0.3366, 0.0137], ["Si", 0.1661, 0.6662, 0.0558], ["Si", 0.3336, 0.0001, 0.0566], ["Si", 0.1654, 0.166, 0.0559], ["Si", 0.333, 0.4993, 0.0556], ["Si", 0.5003, 0.8337, 0.0551], ["Si", 0.5002, 0.3343, 0.0555], ["Si", 0.6652, 0.6667, 0.0557], ["Si", 0.8332, 1.0, 0.0558], ["Si", 0.6659, 0.1667, 0.0557], ["Si", 0.8336, 0.4996, 0.0559], ["Si", 0.0003, 0.834, 0.0559], ["Si", 0.9993, 0.3345, 0.0555], ["C", 0.1667, 0.5, 0.0696], ["C", 0.3333, 0.8333, 0.0696], ["C", 0.1667, 1.0, 0.0696], ["C", 0.3333, 0.3333, 0.0696], ["C", 0.5, 0.6667, 0.0696], ["C", 0.5, 0.1667, 0.0696], ["C", 0.6667, 0.5, 0.0696], ["C", 0.8333, 0.8333, 0.0696], ["C", 0.6667, 1.0, 0.0696], ["C", 0.8333, 0.3333, 0.0696], ["C", 0.0, 0.6667, 0.0696], ["C", 0.0, 0.1667, 0.0696], ["Si", 0.1667, 0.5, 0.1116], ["Si", 0.3333, 0.8333, 0.1116], ["Si", 0.1667, 1.0, 0.1116], ["Si", 0.3333, 0.3333, 0.1116], ["Si", 0.5, 0.6667, 0.1116], ["Si", 0.5, 0.1667, 0.1116], ["Si", 0.6667, 0.5, 0.1116], ["Si", 0.8333, 0.8333, 0.1116], ["Si", 0.6667, 1.0, 0.1116], ["Si", 0.8333, 0.3333, 0.1116], ["Si", 0.0, 0.6667, 0.1116], ["Si", 0.0, 0.1667, 0.1116], ["C", 0.1667, 0.6667, 0.1256], ["C", 0.3333, 0.0, 0.1256], ["C", 0.1667, 0.1667, 0.1256], ["C", 0.3333, 0.5, 0.1256], ["C", 0.5, 0.8333, 0.1256], ["C", 0.5, 0.3333, 0.1256], ["C", 0.6667, 0.6667, 0.1256], ["C", 0.8333, 0.0, 0.1256], ["C", 0.6667, 0.1667, 0.1256], ["C", 0.8333, 0.5, 0.1256], ["C", 0.0, 0.8333, 0.1256], ["C", 0.0, 0.3333, 0.1256], ["Si", 0.1667, 0.6667, 0.1674], ["Si", 0.3333, 0.0, 0.1674], ["Si", 0.1667, 0.1667, 0.1674], ["Si", 0.3333, 0.5, 0.1674], ["Si", 0.5, 0.8333, 0.1674], ["Si", 0.5, 0.3333, 0.1674], ["Si", 0.6667, 0.6667, 0.1674], ["Si", 0.8333, 0.0, 0.1674], ["Si", 0.6667, 0.1667, 0.1674], ["Si", 0.8333, 0.5, 0.1674], ["Si", 0.0, 0.8333, 0.1674], ["Si", 0.0, 0.3333, 0.1674], ["C", 1.0, 0.5, 0.1813], ["C", 0.1667, 0.8333, 0.1813], ["C", 0.0, 0.0, 0.1813], ["C", 0.1667, 0.3333, 0.1813], ["C", 0.3333, 0.6667, 0.1813], ["C", 0.3333, 0.1667, 0.1813], ["C", 0.5, 0.5, 0.1813], ["C", 0.6667, 0.8333, 0.1813], ["C", 0.5, 1.0, 0.1813], ["C", 0.6667, 0.3333, 0.1813], ["C", 0.8333, 0.6667, 0.1813], ["C", 0.8333, 0.1667, 0.1813], ["Si", 1.0, 0.5, 0.2232], ["Si", 0.1667, 0.8333, 0.2232], ["Si", 0.0, 0.0, 0.2232], ["Si", 0.1667, 0.3333, 0.2232], ["Si", 0.3333, 0.6667, 0.2232], ["Si", 0.3333, 0.1667, 0.2232], ["Si", 0.5, 0.5, 0.2232], ["Si", 0.6667, 0.8333, 0.2232], ["Si", 0.5, 1.0, 0.2232], ["Si", 0.6667, 0.3333, 0.2232], ["Si", 0.8333, 0.6667, 0.2232], ["Si", 0.8333, 0.1667, 0.2232], ["C", 0.1667, 0.6667, 0.2372], ["C", 0.3333, 0.0, 0.2372], ["C", 0.1667, 0.1667, 0.2372], ["C", 0.3333, 0.5, 0.2372], ["C", 0.5, 0.8333, 0.2372], ["C", 0.5, 0.3333, 0.2372], ["C", 0.6667, 0.6667, 0.2372], ["C", 0.8333, 0.0, 0.2372], ["C", 0.6667, 0.1667, 0.2372], ["C", 0.8333, 0.5, 0.2372], ["C", 0.0, 0.8333, 0.2372], ["C", 0.0, 0.3333, 0.2372], ["H", 0.1667, 0.6667, 0.2609], ["H", 0.3333, 0.0, 0.2609], ["H", 0.1667, 0.1667, 0.2609], ["H", 0.3333, 0.5, 0.2609], ["H", 0.5, 0.8333, 0.2609], ["H", 0.5, 0.3333, 0.2609], ["H", 0.6667, 0.6667, 0.2609], ["H", 0.8333, 0.0, 0.2609], ["H", 0.6667, 0.1667, 0.2609], ["H", 0.8333, 0.5, 0.2609], ["H", 0.0, 0.8333, 0.2609], ["H", 0.0, 0.3333, 0.2609], ["Mg", 0.1906, 0.8376, 0.7168], ["O", 0.1977, 0.3834, 0.8446], ["O", 0.6191, 0.6134, 0.6939], ["Mg", 0.6722, 0.6163, 0.9389], ["O", 0.4973, 0.8294, 0.6913], ["O", 0.9255, 0.4832, 0.8008], ["O", 0.3253, 0.0732, 0.8007], ["O", 0.5293, 0.9909, 0.6463], ["O", 0.0158, 0.4973, 0.7447], ["Si", 0.4827, 0.4788, 0.6766], ["O", 0.6891, 0.8458, 0.962], ["O", 0.5838, 0.7363, 0.7518], ["Mg", 0.8837, 0.9161, 0.8801], ["Mg", 0.331, 0.8246, 0.6669], ["Mg", 0.0007, 0.1707, 0.6662], ["Mg", 0.8327, 0.0756, 0.7278], ["O", 0.7903, 0.2823, 0.9163], ["O", 0.8382, 0.6751, 0.6444], ["O", 0.9887, 0.5081, 0.8574], ["Mg", 0.5209, 0.2728, 0.8181], ["Mg", 0.4417, 0.5415, 0.7794], ["Si", 0.0485, 0.2347, 0.8359], ["Si", 0.0207, 0.5008, 0.7093], ["O", 0.8324, 0.7958, 0.9188], ["O", 0.7356, 0.8319, 0.8479], ["O", 0.683, 0.3466, 0.9639], ["Si", 0.6255, 0.9333, 0.6686], ["O", 0.5289, 0.2726, 0.9157], ["O", 0.1657, 0.837, 0.643], ["O", 0.494, 0.5078, 0.9619], ["O", 0.8575, 0.6331, 0.838], ["O", 0.0218, 0.1408, 0.7467], ["O", 0.035, 0.8508, 0.6896], ["Mg", 0.3051, 0.4727, 0.9443], ["O", 0.6768, 0.2919, 0.8536], ["O", 0.1579, 0.3254, 0.642], ["O", 0.6733, 0.8428, 0.6454], ["Si", 0.1765, 0.8865, 0.8924], ["O", 0.5384, 0.4956, 0.8135], ["Mg", 0.8419, 0.3465, 0.664], ["O", 0.0111, 0.5081, 0.6422], ["O", 0.9774, 0.9893, 0.9629], ["O", 0.0195, 0.9983, 0.6448], ["O", 0.2808, 0.0079, 0.9173], ["O", 0.482, 0.8066, 0.8593], ["O", 0.4189, 0.44, 0.7429], ["O", 0.7524, 0.6142, 0.7532], ["Mg", 0.4853, 0.1744, 0.8792], ["O", 0.447, 0.1188, 0.7479], ["Mg", 0.075, 0.4369, 0.7813], ["Mg", 0.5494, 0.8892, 0.7676], ["Mg", 0.809, 0.7769, 0.6788], ["O", 0.0818, 0.9391, 0.8742], ["Si", 0.3169, 0.9973, 0.7695], ["O", 0.3406, 0.4857, 0.6888], ["O", 0.1562, 0.4623, 0.9159], ["O", 0.0931, 0.7303, 0.9078], ["Mg", 0.9695, 0.0666, 0.7871], ["O", 0.9534, 0.2182, 0.8652], ["O", 0.8233, 0.1642, 0.9648], ["O", 0.3194, 0.6437, 0.9646], ["Si", 0.6225, 0.8843, 0.8367], ["Mg", 0.7554, 0.1688, 0.8757], ["O", 0.5388, 0.8097, 0.8062], ["O", 0.4705, 0.3344, 0.6914], ["Mg", 0.7315, 0.69, 0.8185], ["O", 0.6803, 0.0816, 0.7511], ["Si", 0.7526, 0.7667, 0.753], ["Mg", 0.3824, 0.4034, 0.8418], ["Si", 0.1642, 0.0015, 0.6683], ["Mg", 0.3116, 0.7335, 0.8054], ["Mg", 0.2688, 0.3031, 0.7166], ["O", 0.3231, 0.147, 0.9659], ["O", 0.3128, 0.9154, 0.8698], ["O", 0.2738, 0.5538, 0.7883], ["O", 0.3554, 0.8664, 0.7701], ["O", 0.3251, 0.6703, 0.6422], ["O", 0.1905, 0.8531, 0.9648], ["Si", 0.6883, 0.3487, 0.9279], ["Mg", 0.2021, 0.6546, 0.9328], ["O", 0.3066, 0.9889, 0.6863], ["O", 0.8514, 0.1899, 0.6419], ["O", 0.9695, 0.2516, 0.8055], ["O", 0.3806, 0.2273, 0.8512], ["O", 0.8872, 0.5088, 0.6939], ["Si", 0.6191, 0.1948, 0.7559], ["Mg", 0.9839, 0.3305, 0.9419], ["O", 0.6455, 0.2466, 0.7902], ["O", 0.8247, 0.6652, 0.967], ["O", 0.6975, 0.0572, 0.8363], ["O", 0.1467, 0.124, 0.6914], ["Mg", 0.7893, 0.2625, 0.8188], ["O", 0.6976, 0.3396, 0.7364], ["Mg", 0.4717, 0.653, 0.7152], ["O", 0.7703, 0.0401, 0.687], ["Mg", 0.1901, 0.4956, 0.6642], ["O", 0.1674, 0.9387, 0.7502], ["O", 0.0049, 0.5228, 0.9618], ["O", 0.8309, 0.8685, 0.724], ["Mg", 0.8012, 0.4862, 0.8712], ["O", 0.4987, 0.4936, 0.6418], ["O", 0.0684, 0.0996, 0.8259], ["Mg", 0.098, 0.4319, 0.8761], ["Mg", 0.0461, 0.9915, 0.7259], ["Si", 0.3232, 0.0096, 0.9512], ["O", 0.1424, 0.738, 0.8203], ["Si", 0.8384, 0.9226, 0.9404], ["Mg", 0.4732, 0.1791, 0.6696], ["O", 0.7673, 0.5164, 0.9147], ["O", 0.3038, 0.1332, 0.6437], ["O", 0.6542, 0.3065, 0.6451], ["O", 0.478, 0.0145, 0.9622], ["Mg", 0.6697, 0.065, 0.9344], ["Mg", 0.5973, 0.4502, 0.7273], ["Mg", 0.8444, 0.4976, 0.7621], ["Si", 0.4356, 0.8786, 0.8853], ["Mg", 0.2101, 0.0403, 0.8373], ["O", 0.0225, 0.3628, 0.6932], ["Mg", 0.9977, 0.6681, 0.6648], ["Mg", 0.9452, 0.6613, 0.9371], ["O", 0.1663, 0.6569, 0.697], ["Si", 0.9892, 0.6025, 0.8284], ["O", 0.8227, 0.0231, 0.9154], ["O", 0.3792, 0.78, 0.9132], ["O", 0.5669, 0.0389, 0.8944], ["O", 0.1453, 0.3201, 0.965], ["O", 0.8249, 0.8519, 0.7839]]}, "definitions": "The barrier for holes is the channel's valence edge less the insulator's, and that for electrons is the insulator's conduction edge less the channel's. By our own rule, the glass's valence edge passes over one filled level for every 20 anions, which in oxides usually puts it 0.2 to 0.7 eV under the highest, and with nitrogen can put it further. Its conduction edge passes over up to as many empty levels that are spread over fewer than ten atoms.", "run_times": ["r²SCAN and HSE06 on the channel's crystal (8 atoms): 8 s on 16 vCPUs (Intel Xeon).", "melt, quench and vibrations of the glass with PET-MAD, 6 runs (124 atoms): 2,793 to 3,827 s each on 4 vCPUs (AMD EPYC).", "r²SCAN relaxation of the glass in the DFT code, 6 runs (124 atoms): 147 to 289 s each on 16 vCPUs (AMD EPYC, Intel Xeon).", "levels of the glass in the DFT code, once with HSE06 and twice with dielectric-dependent PBE0, 6 runs (124 atoms): 283 to 440 s each on 16 vCPUs (AMD EPYC, Intel Xeon).", "melt and quench of the insulator on the channel with PET-MAD, 10 runs (295 atoms): 744 to 2,264 s each on 16 vCPUs (AMD EPYC, Intel Xeon).", "r²SCAN relaxation of the stack in the DFT code, 10 runs (391 atoms): 143 to 557 s each on 16 vCPUs (AMD EPYC, Intel Xeon)."]}